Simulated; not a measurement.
{"formula": "HfCrFe", "space_group": "Imma", "property": "magnetic ordering temperature, exchange couplings and magnons", "method": {"name": "r²SCAN linear response, with a classical Monte Carlo", "program": "The DFT code and UppASD 6.0.2"}, "notes": ["The spins are turned slightly, with all the electrons free to relax, and the energy is mapped on E = −Σ J e·e over pairs of unit vectors, so a positive J favours parallel spins.", "The model leaves out anisotropy, which can hold a collinear order against a small gain.", "The Curie–Weiss temperature is much rougher than an ordering temperature, and can have the wrong sign where couplings compete.", "A coupling's neighbours are the number of such pairs that an atom of its first site has, on average.", "The values leave out spin–orbit coupling.", "The remaining notes are on the crystal's structure and ground state.", "r²SCAN puts the magnetic metals Cr, Fe and Co too low in energy beside many of their compounds, so one that has been made can seem unstable, most of all where that element is among its competing phases.", "A non-collinear magnetic order, of which none was calculated, may be lower.", "r²SCAN can give a metal moments that are too large, or that the real one lacks, and can choose the wrong order."], "caution": "Some of these results are doubtful; see the notes after them.", "values": {"curie_temperature_K": null, "mean_field_temperature_K": null, "curie_weiss_temperature_K": -423, "model_keeps_the_order": false, "magnon_bandwidth_meV": null, "mean_spins_with_what_they_induce_μB": {"Cr": 1.63, "Fe": 1.61}, "chief_couplings": [{"pair": "Cr–Cr", "distance_Å": 2.48, "neighbours": 2, "spins": "opposed", "J_meV": -125.2}, {"pair": "Cr–Cr", "distance_Å": 5.05, "neighbours": 2, "spins": "parallel", "J_meV": 17.4}, {"pair": "Cr–Cr", "distance_Å": 5.05, "neighbours": 2, "spins": "parallel", "J_meV": -15.7}, {"pair": "Cr–Cr", "distance_Å": 5.05, "neighbours": 4, "spins": "parallel", "J_meV": 9.2}, {"pair": "Cr–Cr", "distance_Å": 7.21, "neighbours": 1, "spins": "parallel", "J_meV": 10.7}, {"pair": "Cr–Cr", "distance_Å": 7.21, "neighbours": 1, "spins": "parallel", "J_meV": 2.7}, {"pair": "Fe–Fe", "distance_Å": 2.51, "neighbours": 2, "spins": "parallel", "J_meV": 39.5}, {"pair": "Fe–Fe", "distance_Å": 5.05, "neighbours": 8, "spins": "parallel", "J_meV": {"from": -16.3, "to": 12.1}}, {"pair": "Cr–Fe", "distance_Å": 2.52, "neighbours": 2, "spins": "opposed", "J_meV": -58.3}, {"pair": "Cr–Fe", "distance_Å": 2.52, "neighbours": 2, "spins": "parallel", "J_meV": 4.8}, {"pair": "Cr–Fe", "distance_Å": 4.33, "neighbours": 2, "spins": "opposed", "J_meV": -5.2}, {"pair": "Cr–Fe", "distance_Å": 4.33, "neighbours": 2, "spins": "parallel", "J_meV": -0.3}]}, "structure": {"cell": {"a": 4.969, "b": 5.02, "c": 7.214}, "sites": [["Hf", "4e", 0, 0.25, 0.6254], ["Cr", "4c", 0.25, 0.25, 0.25], ["Fe", "4a", 0, 0, 0]], "relaxed_in": "r²SCAN", "starting_structure": "a calculated one from the Alexandria database"}, "ground_state": {"method": "r²SCAN", "program": "dft", "energy_above_hull_meV_per_atom": 93, "magnetic_order": "ferrimagnetic"}, "notes_on_the_results": {"notes": ["In this calculation it is a metal. The moment on Hf (0.38 μB) counts as induced, and not as a spin. Induced moments are by Hirshfeld's partitioning.", "All of one atom's couplings add up to: Cr +377, Fe +199 meV. In such a sum each counts as positive where it favours this order. The model fades them out between 12 and 24 Å, and each sum is of the faded ones, though the chief couplings are given whole. Pairs that the crystal's symmetry relates have different couplings in this order, which no Heisenberg model on a rigid lattice would give. One cause may be that the order strains the cell, so that the pairs' lengths differ from those listed by up to 0.10 Å. The couplings are therefore averaged for all but the magnons, and then add up to: Cr +240, Fe +63.0 meV. In the model, parallel spins lie 131 meV per spin above this order, with the structure held.", "Cooled in UppASD, the model ends in a spiral or canted state, 20 meV per spin below this order. That gain is 21.1% of the cooled state's energy. In that state the Cr–Fe pairs at 2.52 Å that are parallel in this order have a mean cosine of −0.01, and the Cr–Fe pairs at 2.52 Å that are opposed in this order have a mean cosine of −0.41.", "In a classical Monte Carlo (UppASD) the cooled state orders at 247 K, against 964 K in mean field. Since that state isn't the collinear order that was calculated, neither of its temperatures is given as a value. Couplings from small turns may not hold so far from the calculated order, so they suggest only that turning some spins would lower it. In a ferrimagnet the Curie–Weiss temperature describes only the susceptibility far above the transition, and says little about the transition itself.", "The response is on a k-mesh of 1,000 points, with a smearing of 0.1 eV.", "A metal's distant couplings converge slowly. In our test on 142 metals of up to 16 atoms, by the force theorem, a k-mesh 1.5 times as fine, with the couplings faded out by 36 Å, changed the mean-field temperature by a median 1%. It changed those stiffnesses and magnon speeds that we would give as values by a median 3%, and one in ten by over 14%, and it reversed the order's stability against small turns in 9 of the metals.", "The remaining notes are on the crystal's structure and ground state.", "In its magnetic order, a distortion strains the crystal by up to 2.7%, which is averaged out in the structure that is given."]}, "run_times": {"this_property": ["r²SCAN single point (6 atoms, 180 k-points, spin-polarised, light settings): 12 s on 4 vCPUs (AMD EPYC).", "r²SCAN single point with exchange couplings (6 atoms, 10×10×10 k-mesh, spin-polarised): 30 min on 8 vCPUs (Intel Xeon).", "UppASD, classical Heisenberg Monte Carlo temperature scan with the model's ground state and spin waves (4 spins and 5,176 couplings per cell, supercells of some thousands of spins): 11 min on 4 vCPUs (AMD EPYC).", "Together these used 4.7 vCPU-hours."]}}